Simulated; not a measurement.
{"formula": "Sr(OH)Cl·4H2O", "space_group": "P-1", "property": "Seebeck coefficient against doping and temperature", "of": {"carriers": "holes"}, "method": {"name": "Boltzmann equation at a constant relaxation time, on r²SCAN's bands with spin–orbit coupling and without rVV10", "program": "The DFT code and BoltzTraP2 26.3.1", "known_error": "In our only tests with gaps over 1 eV in r²SCAN, on three oxides and TiCoSb, whose gaps reach 2.2 eV, it fell short of all 14 measured coefficients, typically by a third."}, "notes": ["BoltzTraP2 interpolated the bands from 208 k-points that symmetry leaves distinct, and misses further points near the edges by about 1 meV.", "Each mass is that of one parabolic band with as many holes and the same conductivity or Seebeck coefficient.", "The values without an axis are for grains of all orientations side by side. In so low a symmetry the axes are the conductivity's principal ones, which are found anew at each doping and temperature.", "While one sign of carrier conducts, the coefficient depends on how the relaxation time changes with energy, and not on its length. The second set of values has scattering in proportion to the density of states, which in doped crystals missed measurements by more, nearly always falling short, and sometimes had the wrong sign.", "Doping only moves the Fermi level in the static crystal's bands, which is crude at 10²¹ per cm³. Phonon drag and polarons are left out, and whether the crystal can be so doped or so heated isn't calculated.", "The remaining notes are on the crystal's structure and ground state.", "The gap in r²SCAN+rVV10 is typically 20 to 30% too narrow, by our tests."], "caution": "Some of these results are doubtful; see the notes after them.", "values": {"net_doping_per_cm3": [1e+18, 1e+19, 1e+20, 1e+21], "seebeck_coefficient_microvolt_per_K": {"300 K": [774, 575, 376, 172], "600 K": [826, 628, 429, 231], "900 K": [869, 670, 472, 275]}, "seebeck_coefficient_with_scattering_by_density_of_states_microvolt_per_K": {"300 K": [782, 584, 385, 182], "600 K": [817, 618, 420, 219], "900 K": [852, 653, 455, 256]}, "seebeck_coefficient_by_axis_microvolt_per_K": {"best conducting": {"300 K": [772, 573, 374, 168], "600 K": [815, 616, 418, 219], "900 K": [860, 661, 463, 267]}, "second": {"300 K": [770, 572, 373, 176], "600 K": [850, 652, 454, 258], "900 K": [882, 683, 485, 284]}, "third": {"300 K": [799, 600, 402, 199], "600 K": [856, 657, 459, 260], "900 K": [895, 697, 498, 301]}}, "conductivity_over_relaxation_time_1e18_per_ohm_m_s": {"300 K": [0.0021, 0.021, 0.21, 1.9], "600 K": [0.0013, 0.013, 0.13, 1.3], "900 K": [0.00099, 0.0099, 0.098, 0.94]}, "conductivity_over_relaxation_time_by_axis_1e18_per_ohm_m_s": {"best conducting": {"300 K": [0.0047, 0.047, 0.46, 4.3], "600 K": [0.0028, 0.028, 0.28, 2.6], "900 K": [0.0019, 0.019, 0.19, 1.8]}, "second": {"300 K": [0.0011, 0.011, 0.11, 0.99], "600 K": [0.00078, 0.0078, 0.078, 0.74], "900 K": [0.00063, 0.0063, 0.063, 0.6]}, "third": {"300 K": [0.00056, 0.0056, 0.056, 0.54], "600 K": [0.00045, 0.0045, 0.045, 0.44], "900 K": [0.00038, 0.0038, 0.038, 0.37]}}, "fermi_level_below_the_valence_band_top_eV": {"300 K": [-0.19, -0.13, -0.07, -0.01], "600 K": [-0.42, -0.31, -0.19, -0.06], "900 K": [-0.67, -0.49, -0.32, -0.13]}, "conductivity_mass_in_electron_masses": {"300 K": [13, 13, 13, 15], "600 K": [21, 21, 21, 23], "900 K": [29, 29, 29, 30]}, "seebeck_mass_in_electron_masses": {"300 K": [8.8, 8.8, 8.6, 7.5], "600 K": [6.6, 6.6, 6.5, 6.3], "900 K": [6.1, 6.1, 6.1, 6.0]}, "highest_power_factor_over_relaxation_time_1e10_W_per_m_K2_s": {"300 K": 5.9, "600 K": 6.7, "900 K": 7.1}, "doping_at_that_power_factor_per_cm3": {"300 K": 8e+20, "600 K": 1e+21, "900 K": 1e+21}, "seebeck_coefficient_at_that_power_factor_microvolt_per_K": {"300 K": 197, "600 K": 231, "900 K": 275}, "gap_of_these_bands_eV": 5.4}, "structure": {"cell": {"a": 5.94, "b": 7.181, "c": 7.618, "alpha": 89.89, "beta": 72.02, "gamma": 88.76}, "sites": [["Sr", "2i", 0.1729, 0.4488, 0.2158], ["O", "2i", 0.1449, 0.6656, 0.9354], ["O", "2i", 0.1786, 0.669, 0.4989], ["O", "2i", 0.1943, 0.3123, 0.6844], ["O", "2i", 0.4611, 0.3272, 0.903], ["O", "2i", 0.4789, 0.2997, 0.351], ["H", "2i", 0.1123, 0.7931, 0.9797], ["H", "2i", 0.1179, 0.1914, 0.7033], ["H", "2i", 0.153, 0.7935, 0.4576], ["H", "2i", 0.2947, 0.674, 0.8275], ["H", "2i", 0.3053, 0.3112, 0.5523], ["H", "2i", 0.3152, 0.682, 0.5501], ["H", "2i", 0.365, 0.3193, 0.8169], ["H", "2i", 0.4626, 0.7952, 0.1031], ["H", "2i", 0.4549, 0.1701, 0.3283], ["Cl", "2i", 0.1633, 0.0084, 0.2125]], "relaxed_in": "r²SCAN+rVV10", "starting_structure": "a calculated one from the Materials Project"}, "ground_state": {"method": "r²SCAN+rVV10", "program": "dft", "energy_above_hull_meV_per_atom": 0, "magnetic_order": "none"}, "notes_on_the_results": {"notes": ["The holes are so heavy that they may hop rather than move in bands, which the calculation assumes.", "The bands have a gap of 5.40 eV, against a gap of 5.40 eV without spin–orbit coupling. Without spin–orbit coupling the ground state has a narrower gap, of 5.28 eV, but these bands' own was kept.", "Within 0.3 eV of their top, the valence bands have maxima at Γ (one valley), at Γ (one valley, 0.09 eV lower), at the zone-boundary point k = (0.5, 0, 0.5) (one valley, 0.13 eV lower), at Γ (one valley, 0.18 eV lower) and further off at other points. Here k is in the reciprocal axes of the conventional cell. Valleys with a barrier of under 15 meV between them count as one.", "The highest power factor is sought among the dopings of 10¹⁷ to 10²¹ per cm³ that give the coefficient the carriers' own sign, and leave the Fermi level within 0.5 eV of the gap. At 600 and 900 K it is still rising at one of those limits."]}, "run_times": {"this_property": ["r²SCAN single point, 2 runs (32 atoms): 5 s (36 k-points) and 13 s (144 k-points) on 16 vCPUs (AMD EPYC).", "r²SCAN single point with band energies, 2 runs (32 atoms, 36 k-points): 14 s (bands at 45 k-points) and 16 s (bands at 140 k-points) on 16 vCPUs (AMD EPYC).", "r²SCAN+SOC single point with band energies, 3 runs (32 atoms, 36 k-points): from 29 s (bands at 63 k-points) to 35 s (bands at 107 k-points) on 16 vCPUs (AMD EPYC), summing to 96 s.", "BoltzTraP2, band interpolation and Boltzmann transport (32 atoms, 13 bands, 208 irreducible k-points): 7 s on 4 vCPUs (AMD EPYC).", "BoltzTraP2, band interpolation and search for valleys (32 atoms, 13 bands, 208 irreducible k-points): 3 s on 4 vCPUs (AMD EPYC).", "Together these used 39 vCPU-minutes."]}}